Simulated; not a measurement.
{"formula": "KEuGeS4", "space_group": "P2_1", "property": "plasma frequency and Fermi velocity", "method": {"name": "r²SCAN+rVV10", "program": "The DFT code and BoltzTraP2 26.3.1", "known_error": "In our tests on 28 metals, its plasma frequencies missed the measured ones by 13% in the median and were mostly too high, most of all in the magnets Fe and FeSn, at 1.7 and 2.6 times the measured."}, "notes": ["BoltzTraP2 interpolated the bands from 445 irreducible k-points. The sums over the Fermi surface are at 300 K, without spin–orbit coupling. The plasma frequency is Drude's, unscreened. All electrons are taken to have one mean free path λ, which isn't calculated. Correlations that make electrons heavier are left out.", "These are the figures of the magnetic order that is given, and can change much with that order.", "The remaining notes are on the crystal's structure and ground state.", "r²SCAN can make the volume of a compound of divalent Eu 5% too small. It also binds trivalent Eu too weakly, by about 0.6 eV for each Eu atom beyond its usual error, in our test against measurement."], "caution": "Some of these results are doubtful; see the notes after them.", "values": {"plasma_frequency_eV": 0.65, "rms_fermi_velocity_1e5_m_per_s": 1.05, "resistivity_times_mean_free_path_1e-16_ohm_m2": 161, "lowest_plasma_frequency_eV": 0.26, "highest_plasma_frequency_eV": 1.04, "resistivity_times_mean_free_path_along_best_axis_1e-16_ohm_m2": 78.7, "resistivity_times_mean_free_path_along_worst_axis_1e-16_ohm_m2": 405, "spin_polarisation_of_current_percent": 99}, "structure": {"cell": {"a": 6.617, "b": 6.665, "c": 8.521, "beta": 107.71}, "sites": [["K", "2a", 0.2358, 0, 0.4363], ["Eu", "2a", 0.2658, 0.9743, 0.9426], ["Ge", "2a", 0.2807, 0.5188, 0.1831], ["S", "2a", 0.0742, 0.5728, 0.9283], ["S", "2a", 0.0842, 0.5246, 0.3478], ["S", "2a", 0.4739, 0.2568, 0.7704], ["S", "2a", 0.4785, 0.2459, 0.212]], "relaxed_in": "r²SCAN+rVV10", "starting_structure": "a measured one from the Crystallography Open Database"}, "ground_state": {"method": "r²SCAN+rVV10", "program": "dft", "energy_above_hull_meV_per_atom": 18, "magnetic_order": "ferromagnetic", "kind_of_order_is_decided_in_this_method": false}, "notes_on_the_results": {"notes": ["The plasma frequency is 1.04 eV along b, 0.33 at 7° from the normal to the bc plane and 0.26 at 7° from c, with a root mean square of 0.65.", "The resistivity times λ is 78.7 × 10⁻¹⁶ Ω m² along b, 287 at 21° from [101] and 405 at 6° from [10−1], with a harmonic mean of 161.", "The mean plasma frequency is 0.64 eV for the majority spin and 0.05 eV for the minority spin, which add in squares. In these sums the two spins have 0.37 and 0.00 states per eV and atom. With one relaxation time, the current's spin polarisation is 99%, in favour of the majority spin.", "r²SCAN+rVV10 puts europium's filled 4f states too high, so the real crystal may be a semiconductor, with no Fermi surface.", "The remaining notes are on the crystal's structure and ground state.", "Its Eu has a moment of about 6 μB, which marks it as trivalent, or nearly so. The real trivalent ion has no moment in its ground state, since its orbital moment, which is left out here, cancels its spin. r²SCAN+rVV10 also puts its one empty majority-spin 4f level at or just above the Fermi level, which closes any real gap or makes it far too narrow.", "The magnetic order is undecided, since the lowest states are too close to rank with confidence.", "r²SCAN puts europium's filled 4f states too high, which often closes a gap, and then makes its magnetic order unreliable. In that functional the crystal's electrons nearly fill whole bands, so the real one may well be a semiconductor.", "r²SCAN+rVV10 can choose the wrong magnetic order in a metal."]}, "run_times": {"this_property": ["r²SCAN+rVV10 single point with band energies, 5 runs (14 atoms, 240 k-points, spin-polarised): from 72 s (bands at 63 k-points) to 2.8 min (bands at 445 k-points) on 16 vCPUs (AMD EPYC), summing to 9.6 min.", "BoltzTraP2, band interpolation and Boltzmann transport, 3 runs (14 atoms, 9 bands): from 4 s (63 irreducible k-points) to 4 s (445 irreducible k-points) on 4 vCPUs (AMD EPYC), summing to 12 s.", "Together these used 2.6 vCPU-hours."]}}